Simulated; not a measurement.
{"formula": "La4Mg3Ga", "space_group": "P4/mmm", "property": "plasma frequency and Fermi velocity", "method": {"name": "r²SCAN", "program": "The DFT code and BoltzTraP2 26.3.1", "known_error": "In our tests on 28 metals, its plasma frequencies missed the measured ones by 13% in the median and were mostly too high, most of all in the magnets Fe and FeSn, at 1.7 and 2.6 times the measured."}, "notes": ["BoltzTraP2 interpolated the bands from 588 irreducible k-points. The sums over the Fermi surface are at 300 K, without spin–orbit coupling. The plasma frequency is Drude's, unscreened. All electrons are taken to have one mean free path λ, which isn't calculated. Correlations that make electrons heavier are left out."], "values": {"plasma_frequency_eV": 2.38, "rms_fermi_velocity_1e5_m_per_s": 2.51, "resistivity_times_mean_free_path_1e-16_ohm_m2": 25.5, "lowest_plasma_frequency_eV": 1.79, "highest_plasma_frequency_eV": 2.63, "resistivity_times_mean_free_path_along_best_axis_1e-16_ohm_m2": 22.0, "resistivity_times_mean_free_path_along_worst_axis_1e-16_ohm_m2": 37.4}, "structure": {"cell": {"a": 3.898, "c": 15.941}, "sites": [["La", "2g", 0, 0, 0.1292], ["La", "2g", 0, 0, 0.3907], ["Mg", "1c", 0.5, 0.5, 0], ["Mg", "2h", 0.5, 0.5, 0.2559], ["Ga", "1d", 0.5, 0.5, 0.5]], "relaxed_in": "r²SCAN", "starting_structure": "a calculated one from the Alexandria database"}, "ground_state": {"method": "r²SCAN", "program": "dft", "energy_above_hull_meV_per_atom": 30, "magnetic_order": "none"}, "notes_on_the_results": {"notes": ["The plasma frequency is 2.63 eV in the ab plane and 1.79 along c, with a root mean square of 2.38. On their own k-mesh, these sums have 1.05 states per eV and atom at the Fermi level.", "The resistivity times λ is 22.0 × 10⁻¹⁶ Ω m² in the ab plane and 37.4 along c, with a harmonic mean of 25.5."]}, "run_times": {"this_property": ["r²SCAN single point with band energies, 2 runs (8 atoms, 196 k-points): 18 s (bands at 44 k-points) and 21 s (bands at 98 k-points) on 4 vCPUs (AMD EPYC).", "r²SCAN single point with band energies, 5 runs (8 atoms, 196 k-points): from 11 s (bands at 225 k-points) to 21 s (bands at 320 k-points) on 16 vCPUs (AMD EPYC), summing to 81 s.", "BoltzTraP2, band interpolation and Boltzmann transport, 4 runs (8 atoms): from 3 s (8 bands, 44 irreducible k-points) to 4 s (7 bands, 588 irreducible k-points) on 4 vCPUs (AMD EPYC), summing to 13 s.", "Together these used 25 vCPU-minutes."]}}